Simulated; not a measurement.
{"formula": "Ba4PdAu2", "space_group": "C2/m", "property": "plasma frequency and Fermi velocity", "method": {"name": "r²SCAN", "program": "The DFT code and BoltzTraP2 26.3.1", "known_error": "In our tests on 28 metals, its plasma frequencies missed the measured ones by 13% in the median and were mostly too high, most of all in the magnets Fe and FeSn, at 1.7 and 2.6 times the measured."}, "notes": ["BoltzTraP2 interpolated the bands from 4469 irreducible k-points. The sums over the Fermi surface are at 300 K, without spin–orbit coupling. The plasma frequency is Drude's, unscreened. All electrons are taken to have one mean free path λ, which isn't calculated. Correlations that make electrons heavier are left out."], "structure": {"cell": {"a": 17.163, "b": 4.687, "c": 8.069, "beta": 118.1}, "sites": [["Ba", "4i", 0.1254, 0, 0.4466], ["Ba", "4i", 0.3768, 0, 0.0318], ["Pd", "2a", 0, 0, 0], ["Au", "4i", 0.2566, 0, 0.2576]], "relaxed_in": "r²SCAN", "starting_structure": "a calculated one from the Alexandria database"}, "values": {"plasma_frequency_eV": 2.25, "rms_fermi_velocity_1e5_m_per_s": 3.69, "resistivity_times_mean_free_path_1e-16_ohm_m2": 38.1, "lowest_plasma_frequency_eV": 1.98, "highest_plasma_frequency_eV": 2.4, "resistivity_times_mean_free_path_along_best_axis_1e-16_ohm_m2": 33.1, "resistivity_times_mean_free_path_along_worst_axis_1e-16_ohm_m2": 47.9}, "ground_state": {"method": "r²SCAN", "program": "dft", "energy_above_hull_meV_per_atom": 44, "magnetic_order": "none"}, "notes_on_the_results": {"notes": ["The plasma frequency is 2.40 eV along b, 2.35 at 11° from a and 1.98 at 11° from the normal to the ab plane, with a root mean square of 2.25. On their own k-mesh, these sums have 0.58 states per eV and atom at the Fermi level.", "The resistivity times λ is 33.1 × 10⁻¹⁶ Ω m² along b, 36.2 at 6° from [10−1] and 47.9 at 24° from the normal to the ab plane, with a harmonic mean of 38.1."]}, "run_times": {"this_property": ["r²SCAN single point with band energies, 11 runs (7 atoms, 160 k-points): from 13 s (bands at 72 k-points) to 1.7 min (bands at 1,490 k-points) on 16 vCPUs (Intel Xeon), summing to 8.3 min.", "BoltzTraP2, band interpolation and Boltzmann transport, 4 runs (7 atoms, 5 bands): from 2 s (214 irreducible k-points) to 10 s (1,566 irreducible k-points) on 4 vCPUs (Intel Xeon), summing to 18 s.", "BoltzTraP2, band interpolation and Boltzmann transport (7 atoms, 5 bands, 4,469 irreducible k-points): 50 s on 32 vCPUs (Intel Xeon).", "Together these used 2.7 vCPU-hours."]}}